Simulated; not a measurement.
{"formula": "GaTa4Se8", "space_group": "F-43m", "property": "phonon spectrum", "method": {"name": "harmonic phonons by finite displacements in r²SCAN", "program": "Our DFT code for the forces and phonopy 4.13 for the interpolation, with our own scripts for the force constants and sums", "known_error": "In our tests of r²SCAN, 11 of 136 crystals with a measured structure had an imaginary mode, and in 7 crystals whose lowest mode was at 20i to 73i cm⁻¹, VASP's lay within 9 cm⁻¹ of it."}, "notes": ["The force constants are from frozen waves at 3 distinct wavevectors, on a superlattice that is at least 14 Å across.", "The electrons are smeared by 0.15 eV, which weakens any anomaly that comes from the Fermi surface.", "The zone's boundary is listed only where a wave doubles the cell.", "In a metal an imaginary mode can depend on the functional: in our test on a compound without moments, one of about 70i cm⁻¹ in r²SCAN was a real 75 in PBEsol.", "The k-points can move a metal's low modes far: in our tests a denser mesh raised one by half in one metal, and made a large imaginary one real in another.", "The dispersion's lines are in the reciprocal axes of the conventional cell, and run from Γ up to the wave that doubles the primitive cell. A point with * is interpolated, which is least sure for the lowest branches, and can make a real mode imaginary. A mode with * that lies below the lowest calculated one may be the interpolation's own error.", "A negative frequency is an imaginary one.", "The values leave out spin–orbit coupling."], "caution": "Some of these results are doubtful; see the notes after them.", "values": {"has_imaginary_modes": true, "most_imaginary_frequency_cm-1": -89, "most_imaginary_at": "L", "highest_frequency_cm-1": 284, "optical_frequencies_at_gamma_cm-1": [-86, -86, -86, 74, 74, 80, 80, 80, 114, 114, 114, 146, 146, 146, 158, 158, 178, 178, 178, 178, 196, 196, 196, 198, 198, 198, 209, 209, 220, 233, 233, 233, 271, 278, 278, 278], "frequencies_at_zone_boundary_cm-1": {"L": [-89, -89, -87, 46, 46, 61, 61, 75, 75, 76, 87, 122, 122, 124, 148, 149, 153, 153, 159, 159, 169, 169, 179, 192, 194, 197, 197, 198, 198, 205, 205, 208, 231, 231, 249, 262, 273, 273, 284], "X": [-89, -89, -77, 51, 60, 60, 77, 78, 78, 80, 84, 118, 118, 131, 140, 150, 154, 154, 155, 167, 168, 168, 178, 195, 195, 196, 197, 197, 197, 202, 203, 207, 230, 230, 253, 260, 275, 275, 282]}, "dispersion_cm-1": {"(ζ, 0, 0)": {"ζ = 0": [-86, -86, -86, 0, 0, 0, 74, 74, 80, 80, 80, 114, 114, 114, 146, 146, 146, 158, 158, 178, 178, 178, 178, 196, 196, 196, 198, 198, 198, 209, 209, 220, 233, 233, 233, 271, 278, 278, 278], "ζ = 1/2*": [-89, -89, -82, 41, 41, 56, 60, 73, 78, 78, 84, 118, 118, 120, 147, 150, 150, 157, 158, 164, 172, 172, 181, 195, 195, 195, 198, 199, 199, 206, 207, 209, 232, 232, 246, 264, 276, 276, 281], "ζ = 2/3*": [-89, -89, -80, 50, 50, 55, 69, 75, 78, 78, 85, 118, 118, 123, 149, 151, 152, 152, 156, 165, 169, 169, 180, 195, 195, 195, 198, 198, 198, 204, 205, 208, 231, 231, 250, 262, 275, 275, 282], "ζ = 1": [-89, -89, -77, 51, 60, 60, 77, 78, 78, 80, 84, 118, 118, 131, 140, 150, 154, 154, 155, 167, 168, 168, 178, 195, 195, 196, 197, 197, 197, 202, 203, 207, 230, 230, 253, 260, 275, 275, 282]}, "(ζ, ζ, 0)": {"ζ = 0": [-86, -86, -86, 0, 0, 0, 74, 74, 80, 80, 80, 114, 114, 114, 146, 146, 146, 158, 158, 178, 178, 178, 178, 196, 196, 196, 198, 198, 198, 209, 209, 220, 233, 233, 233, 271, 278, 278, 278], "ζ = 1/2*": [-90, -87, -85, 42, 54, 62, 65, 74, 76, 80, 81, 119, 120, 125, 149, 149, 152, 155, 159, 161, 167, 170, 180, 192, 194, 197, 198, 198, 199, 205, 206, 207, 231, 232, 248, 262, 274, 275, 283], "ζ = 1": [-89, -89, -77, 51, 60, 60, 77, 78, 78, 80, 84, 118, 118, 131, 140, 150, 154, 154, 155, 167, 168, 168, 178, 195, 195, 196, 197, 197, 197, 202, 203, 207, 230, 230, 253, 260, 275, 275, 282]}, "(ζ, ζ, ζ)": {"ζ = 0": [-86, -86, -86, 0, 0, 0, 74, 74, 80, 80, 80, 114, 114, 114, 146, 146, 146, 158, 158, 178, 178, 178, 178, 196, 196, 196, 198, 198, 198, 209, 209, 220, 233, 233, 233, 271, 278, 278, 278], "ζ = 1/4*": [-88, -88, -87, 30, 30, 58, 67, 67, 78, 80, 80, 118, 118, 120, 147, 149, 149, 159, 159, 161, 174, 174, 180, 194, 196, 196, 198, 198, 198, 207, 207, 211, 232, 232, 243, 266, 276, 276, 282], "ζ = 1/2": [-89, -89, -87, 46, 46, 61, 61, 75, 75, 76, 87, 122, 122, 124, 148, 149, 153, 153, 159, 159, 169, 169, 179, 192, 194, 197, 197, 198, 198, 205, 205, 208, 231, 231, 249, 262, 273, 273, 284]}}, "density_of_states": {"bin_width_cm-1": 20, "percent_of_modes": [0, 1, 5, 10, 4, 4, 4, 13, 8, 17, 8, 5, 2, 8, 3], "percent_imaginary": 7.7}, "mean_frequency_cm-1": null, "zero_point_energy_meV_per_atom": null, "vibrational_entropy_J_per_K_mol_atoms": null, "isochoric_heat_capacity_J_per_K_mol_atoms": null}, "structure": {"cell": {"a": 10.442}, "sites": [["Ga", "4a", 0, 0, 0], ["Ta", "16e", 0.3979, 0.3979, 0.3979], ["Se", "16e", 0.1348, 0.1348, 0.1348], ["Se", "16e", 0.6352, 0.6352, 0.6352]], "relaxed_in": "r²SCAN", "starting_structure": "a measured one from the Crystallography Open Database"}, "ground_state": {"method": "r²SCAN", "program": "our DFT code", "energy_above_hull_meV_per_atom": 2, "magnetic_order": "none"}, "notes_on_the_results": {"notes": ["The imaginary modes weren't calculated again with more k-points, although too few can make one where the bands are steep.", "There are imaginary modes at 3 of the 3 wavevectors that were calculated. The lowest calculated mode is 89i cm⁻¹ at L. It has 73% of its kinetic energy on Ta and 27% on Se, and moves the atoms mostly across the wavevector. Ta moves furthest. So the crystal, as calculated, would distort at 0 K, unless zero-point motion prevents it. Heat can make such a structure stable, which harmonic phonons can't show.", "The sums over the modes don't count as values, since they need every mode to be real. With every imaginary mode, which is 7.7% of all, taken as a real one of the same size, the sums over the zone give a mean frequency of 159 cm⁻¹, a zero-point energy of 29.6 meV per atom, and at 298 K an entropy of 35.1 and a heat capacity of 23.6 J/(K·mol of atoms). The lowest gap in the spectrum runs from 87 to 114 cm⁻¹.", "The remaining notes are on the crystal's structure and ground state.", "The ground state's Fermi level lies about 0.3 eV above a gap of about 0.4 eV, with 1 electron between them for every 13 atoms."]}, "run_times": {"this_property": ["Our DFT code, r²SCAN single point (13 atoms, 8×8×8 k-mesh): 33 s on 4 vCPUs (AMD EPYC).", "Our DFT code, r²SCAN single point, 23 runs: from 49 s (13 atoms, 8×8×8 k-mesh) to 6.3 min (26 atoms, 256 k-points) on 16 vCPUs, summing to 60 min.", "phonopy, phonon spectrum and thermal properties from given force constants (13 atoms): 3 s on 4 vCPUs (Intel Xeon).", "phonopy, phonon density of states from given force constants (13 atoms): 3 s on 4 vCPUs (Intel Xeon).", "phonopy, phonon dispersion from given force constants (13 atoms): 2 s on 4 vCPUs (Intel Xeon).", "Together these used 16 vCPU-hours."]}}